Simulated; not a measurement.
{"formula": "TlS", "space_group": "I4/mcm", "property": "relaxed structure and ground state", "method": {"name": "vdW-DF3-opt2", "program": "VASP 6.6.1", "in_general": "The crystal is relaxed with density functional theory in VASP, a plane-wave PAW code, using vdW-DF3-opt2, a nonlocal van der Waals functional, with spin. DFT starts from a learned potential's guess (PET-MAD or PET-OMat) where that lies near the starting structure, and from the starting structure too where the guess goes far. A few collinear magnetic orders are tried wherever a moment survives, and the relaxation keeps the starting symmetry unless such an order lowers it. All this is at 0 K, for perfectly ordered crystals, without zero-point energy, spin–orbit coupling or a Hubbard U. VASP gives the energies, forces and stresses, and our own optimiser moves the atoms and the cell, with the stress corrected for the finite cutoff.", "caveats": ["Spin–orbit coupling, which is left out, may narrow or close this gap. In our tests on 202 insulators with thallium, pooled over methods from PBE and r²SCAN to hybrids and G₀W₀, it took 0.15 eV off the gap in the median, and up to 1.0."]}, "structure": {"cell": {"a": 7.768, "c": 6.892}, "sites": [["Tl", "4a", 0, 0, 0.25], ["Tl", "4b", 0, 0.5, 0.25], ["S", "8h", 0.1766, 0.6766, 0]], "relaxed_in": "vdW-DF3-opt2", "starting_structure": "a measured one from the Crystallography Open Database", "before_relaxation": {"space_group": "I4/mcm", "cell": {"a": 7.786, "c": 6.8}, "sites": [["Tl", "4a", 0, 0, 0.25], ["Tl", "4b", 0, 0.5, 0.25], ["S", "8h", 0.179, 0.679, 0]]}}, "values": {"volume_Å3_per_atom": 25.99, "density_g_per_cm3": 7.55, "formation_energy_eV_per_atom": -0.247, "band_gap_eV": 0.25, "least_direct_gap_eV": 0.84, "magnetic_order": "none"}, "measured": ["Measured at an unlisted temperature: a = 7.786 Å and c = 6.800 Å (Hahn and Klingler, Zeitschrift für anorganische und allgemeine Chemie 260, 110, 1949; COD 1538054). The relaxed volume is 0.9% larger. In the measured cell, the relaxed fractional coordinates put every atom within 0.03 Å of its measured place."], "notes_on_the_results": {"notes": ["Relaxed TlS: space group I4/mcm, 8 atoms in the primitive cell, 25.99 Å³ per atom, 7.55 g/cm³", "Neighbours: Tl1 has 8 S at 3.34 Å and 2 Tl at 3.45 Å. Tl2 has 4 S at 2.59 Å [TlS₄ tetrahedron, angles 97 to 116°]. S has 6 Tl (2 at 2.59 and 4 at 3.34 Å, the nearest two 83° apart).", "Formation energy: −0.247 eV per atom, from hcp Tl (space group P6_3/mmc) and orthorhombic S₈ (space group Fddd).", "Magnetism: no moments survive from a start with parallel spins.", "Band gap (vdW-DF3-opt2): 0.25 eV, indirect, from the zone-boundary point k = (1, 0, 0) to a point near k = (0.5, 0.5, 0.26). The least direct gap is 0.84 eV, at a point near k = (0, 0, 0.86). Spin–orbit coupling, which is left out, may narrow or close this gap. In our tests on 202 insulators with thallium, pooled over methods from PBE and r²SCAN to hybrids and G₀W₀, it took 0.15 eV off the gap in the median, and up to 1.0. Here k is in the reciprocal axes of the conventional cell."]}, "run_times": {"this_calculation": ["VASP, vdW-DF3-opt2 single point (8 atoms, 3×3×3 k-mesh, spin-polarised, light settings): 26 s on 16 vCPUs (Intel Xeon).", "The learned potential PET-OMat, finite-difference Hessian to precondition DFT's relaxation, 2 runs (8 atoms): 10 to 12 s each on 4 vCPUs (AMD EPYC).", "VASP, vdW-DF3-opt2 relaxation, 2 runs (8 atoms): 94 s (5×5×5 k-mesh, 3 steps) and 1.7 min (3×3×3 k-mesh, 4 steps) on 16 vCPUs.", "VASP, vdW-DF3-opt2 single point with band energies (8 atoms, 5×5×5 k-mesh, bands at 104 k-points): 50 s on 16 vCPUs (AMD EPYC).", "Together these used 73 vCPU-minutes."]}}